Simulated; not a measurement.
{"formula": "Li2SiO3", "space_group": "Cmc2_1", "property": "the gap in a hybrid made for molecules, with unscreened exchange at long range", "method": {"name": "a long-range corrected hybrid, starting from the crystal as relaxed in r²SCAN", "program": "dft", "settings": {"hybrid": "CAM-B3LYP"}, "run_in": "CAM-B3LYP", "as_run": ["The DFT code calculated the crystal as relaxed in r²SCAN, with no atom moved, in CAM-B3LYP, which has 19% exact exchange at short range and 65% at long range, with parameters fitted to molecules."], "in_general": "CAM-B3LYP (Yanai et al., 2004) and LC-ωPBE (Vydrov and Scuseria, 2006) lack a crystal's screening. Spin–orbit coupling and zero-point motion are left out. Allowing for those, in our tests CAM-B3LYP's gaps were 1 to 3 eV too wide in semiconductors and main-group oxides, and LC-ωPBE's 4 to 5, reaching 5 and 7 with partly filled d shells. CAM-B3LYP was within about 1 eV in alkali halides and alkaline-earth fluorides. The DFT code gives the levels and the moments. Our own scripts find the band edges, taking levels between the k-mesh's points from a like hybrid of shorter range."}, "notes": ["The DFT code calculated the crystal as relaxed in r²SCAN, with no atom moved, in CAM-B3LYP, which has 19% exact exchange at short range and 65% at long range, with parameters fitted to molecules."], "values": {"band_gap_by_CAM-B3LYP_in_eV": 10.49}, "structure": {"cell": {"a": 9.354, "b": 5.364, "c": 4.665}, "sites": [["Li", "8b", 0.1741, 0.1562, 0], ["Si", "4a", 0, 0.3282, 0.4959], ["O", "4a", 0, 0.3844, 0.8503], ["O", "8b", 0.1452, 0.1902, 0.4127]], "relaxed_in": "r²SCAN", "starting_structure": "a measured one from the Crystallography Open Database"}, "notes_on_the_results": {"notes": ["Band gap (CAM-B3LYP): 10.49 eV, indirect, from the zone-boundary point k = (0, 0, 0.5) to Γ. The least direct gap is 10.84 eV, at Γ. r²SCAN's own gap is 6.07 eV, and its least direct gap is 6.37 eV. Here k is in the reciprocal axes of the conventional cell."]}, "run_times": {"this_calculation": ["CAM-B3LYP single point (12 atoms, 48 k-points): 12 s on 16 vCPUs (AMD EPYC).", "The DFT code, double-range-separated hybrid single point with band energies (12 atoms, 48 k-points, bands at 4 k-points): 16 s on 16 vCPUs (AMD EPYC).", "Together these used 7.5 vCPU-minutes."]}}